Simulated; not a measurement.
{"formula": "SrCaMgSbP", "space_group": "Cmc2_1", "property": "spin–orbit splittings at the band edges", "method": {"name": "r²SCAN with spin–orbit coupling", "program": "dft", "known_error": "In our tests on 11 semiconductors with no atom heavier than tellurium, r²SCAN's split-off energies were typically 5% under the measured ones (in Carrier and Wei, arXiv:cond-mat/0403409), while its gaps are usually too narrow, and its spin splittings have had only one test against measurement (Sakano et al., arXiv:1205.3005)."}, "notes": ["The bands, and so the gap, were made self-consistent with spin–orbit coupling, with no atom moved.", "Coordinates of k are in the reciprocal axes of the conventional cell.", "The remaining notes are on the crystal's structure and ground state.", "Without spin–orbit coupling, a narrow gap in r²SCAN+rVV10 of a compound of Sb, Te, Hg or Tl can be too wide as well as too narrow."], "structure": {"cell": {"a": 4.39, "b": 16.244, "c": 7.991}, "sites": [["Sr", "4a", 0, 0.0474, 0], ["Ca", "4a", 0, 0.2137, 0.3742], ["Mg", "4a", 0, 0.3971, 0.158], ["Sb", "4a", 0, 0.4307, 0.8022], ["P", "4a", 0, 0.1782, 0.7346]], "relaxed_in": "r²SCAN+rVV10", "starting_structure": "a calculated one from the Open Quantum Materials Database"}, "values": {"r²SCAN_gap_without_the_coupling_eV": 1.17, "r²SCAN_gap_with_the_coupling_eV": 1.11, "valence_top_at": "near k = (0.01, 0.01, 0)", "conduction_bottom_at": "zone-boundary point k = (0, 1, 0)", "valence_spin_splitting_meV": 27, "valence_spin_splitting_coefficient_α_eV_Å": 0.68, "conduction_spin_splitting_meV": 0, "conduction_spin_splitting_coefficient_α_eV_Å": "under 0.05"}, "ground_state": {"method": "r²SCAN+rVV10", "program": "dft", "energy_above_hull_meV_per_atom": 61, "magnetic_order": "none"}, "notes_on_the_results": {"notes": ["Without the coupling, neither edge is a threefold level that lies clear of the other bands, so no split-off energy is given.", "Spins at the valence edge: the band's two branches lie 27 meV apart. The edge lies 0.021 Å⁻¹ from Γ, where time reversal makes them meet, and 7.0 meV higher than the band there. Near Γ they part by 2αk, with a linear coefficient α of 0.68 eV Å along [1 0 0] and next to nothing across it. The spins keep mostly to one axis, along [0 1 0]. Their component along it makes up 100% of their squared length, with each direction of k weighted by its splitting squared. Rashba's pattern makes up 46% of the spins' squared length, with the same weights.", "Spins at the conduction edge: the band's two branches lie within 1 meV of each other. Near the zone-boundary point k = (0, 1, 0) they have no splitting that is linear in k, or one with a coefficient under 0.05 eV Å. The fit gives about 0.034, which is too small to be resolved here."]}, "run_times": {"this_property": ["r²SCAN single point, 2 runs (10 atoms): 8 s (40 k-points) and 12 s (160 k-points) on 4 vCPUs (AMD EPYC).", "r²SCAN single point with band energies, 2 runs (10 atoms, 40 k-points): 10 s (bands at 8 k-points) and 12 s (bands at 45 k-points) on 4 vCPUs (AMD EPYC).", "r²SCAN+SOC single point with band energies (10 atoms, 40 k-points, with a search for the band edges over many further k-points): 45 s on 16 vCPUs (Intel Xeon).", "Together these used 15 vCPU-minutes."]}}